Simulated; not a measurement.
{"formula": "AgNbO3", "space_group": "Cmcm", "property": "large polarons", "method": {"name": "r²SCAN, by Fröhlich's model and Feynman's solution of it, from the band masses, the Born charges and the vibrations at Γ", "program": "dft", "known_error": "In our tests on six simple semiconductors and halides, the electrons' coupling lay within 20% of the value that follows from measurements in five (listed by Devreese, arXiv:cond-mat/0004497) and was half of it in CuCl (whose measured phonon we took from memory), and holes, edges of d or f bands and compounds of Pb, Bi or Po weren't tested."}, "notes": ["The remaining notes are on the crystal's structure and ground state.", "A real form can lie above another if it is made at high pressure or temperature. DFT can also misrank two forms, as r²SCAN puts rutile above anatase, and hcp Co above bcc.", "r²SCAN puts Cu's and Ag's filled d levels too high, so such a compound's gap is typically 0.8 to 1.5 eV too narrow, and can close."], "caution": "Some of these results are doubtful; see the notes after them.", "values": {"electron_frohlich_coupling": null, "electron_polaron_binding_meV": null, "electron_polaron_mass_m_e": null, "hole_frohlich_coupling": null, "hole_polaron_binding_meV": null, "hole_polaron_mass_m_e": null, "mean_longitudinal_polar_phonon_meV": null}, "structure": {"cell": {"a": 7.806, "b": 7.87, "c": 7.886}, "sites": [["Ag", "4c", 0, 0.0041, 0.25], ["Ag", "4c", 0, 0.5061, 0.25], ["Nb", "8d", 0.25, 0.25, 0], ["O", "8e", 0.209, 0, 0], ["O", "8f", 0, 0.2889, 0.0343], ["O", "8g", 0.2154, 0.7436, 0.25]], "relaxed_in": "r²SCAN", "starting_structure": "a calculated one from the Materials Project"}, "ground_state": {"method": "r²SCAN", "program": "dft", "energy_above_hull_meV_per_atom": 25, "magnetic_order": "none"}, "notes_on_the_results": {"notes": ["A vibration at Γ is imaginary, at 195i cm⁻¹, so the crystal would distort. That vibration's kinetic energy is 63% O and 36% Nb. The model can't be solved with that vibration. ε∞, which doesn't depend on the vibrations, is 7.22.", "The remaining notes are on the crystal's structure and ground state.", "The crystal lies 25 meV per atom above another structure of this formula, one built by analogy in space group C2/m.", "Another structure of this formula, a measured one (COD 1100916) in space group Pbcm, lies 9 meV per atom below the crystal."]}, "run_times": {"this_property": ["r²SCAN DFPT Γ-point phonons, permittivity and Born charges with their ground state (20 atoms, 96 k-points, further k-points of its own for the field's response): 2.0 min on 16 vCPUs (AMD EPYC).", "r²SCAN single point with band energies (20 atoms, 32 k-points, bands at 56 k-points): 12 s on 16 vCPUs (AMD EPYC).", "r²SCAN single point with band energies, 6 runs (20 atoms, 32 k-points): from 10 s (bands at 10 k-points) to 19 s (bands at 21 k-points) on 4 vCPUs (AMD EPYC), summing to 83 s.", "Together these used 41 vCPU-minutes."]}}